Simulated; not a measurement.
{"formula": "CaHf2TeO8", "space_group": "Cmmm", "property": "orbital make-up of the electronic states", "method": {"name": "r²SCAN, with Löwdin's projections of the states", "program": "our DFT code", "known_error": "In our tests on 61 crystals, our DFT code and VASP agreed within 0.05 eV on a centre and 1 point on a share nine times in ten, but another choice of orbitals often changes a share by 10 to 60% of itself, and typically moves a centre by 0.1 eV, or by 0.3 for an early metal's d and 0.7 for a metal's p."}, "notes": ["Our DFT code projects the states on free atoms' orbitals, made orthogonal by Löwdin's method, and our own script averages over energy, so counts and shares are approximate.", "A shell's centre is the mean energy of the middle 80% of its filled states, over all its element's atoms, and its marks are the means around their 10% and 90% points. Its count includes its share of the bonds, so a formally empty shell has one too.", "What a shell has below the lowest energy that is counted, as in the 2s bands of N, O and F, is left out, so its count can be short.", "Energies are from the valence-band top, and states are counted down to −12 eV, or −17 for Te 5s. A shell may have gaps between its marks, so its centre is a mean and needn't be a level. Weight in a distant band can pull a mark far out, and the centre too.", "The shares of the highest filled and the lowest empty state are means over any states that are degenerate with them. Those within 0.3 eV can differ, since a flatter band nearby can outweigh that state.", "The rest of the states lies in shells that aren't named, such as most elements' outer s, or in no orbital, as between the atoms. Most metals' empty p shells aren't projected on, so their neighbours' counts and shares take in part of that weight.", "The empty d shell of Ca is projected on for the shares, and not for the counts.", "The d shell of Ca is wide enough to take in part of the neighbours' states, so its weight in the filled states can be too high.", "These states are calculated without spin–orbit coupling, which would split Hf 5d and Te 5p.", "The remaining notes are on the crystal's structure and ground state.", "The gap in r²SCAN is typically 20 to 30% too narrow, by our tests."], "structure": {"cell": {"a": 6.727, "b": 6.869, "c": 6.562}, "sites": [["Ca", "2a", 0, 0, 0], ["Hf", "4l", 0, 0.5, 0.2445], ["Te", "2d", 0, 0, 0.5], ["O", "4i", 0, 0.3207, 0], ["O", "4j", 0, 0.2867, 0.5], ["O", "8o", 0.196, 0, 0.289]], "relaxed_in": "r²SCAN", "starting_structure": "a calculated one from the Alexandria database"}, "values": {"filled_shells": {"Hf 5d": {"electrons_per_atom": 1.7, "centre_eV": -3.19, "lower_mark_eV": -5.4, "upper_mark_eV": -1.7}, "Te 5s": {"electrons_per_atom": 0.7, "centre_eV": -9.6, "lower_mark_eV": -10.3, "upper_mark_eV": -9.1}, "Te 5p": {"electrons_per_atom": 1.2, "centre_eV": -5.72, "lower_mark_eV": -6.3, "upper_mark_eV": -4.3}, "O 2p": {"electrons_per_atom": 5.0, "centre_eV": -2.36, "lower_mark_eV": -5.1, "upper_mark_eV": -0.8}}, "shares_within_0.3_eV_of_the_valence_band_top_percent": {"O 2p": 99, "the rest": 1}, "shares_within_0.3_eV_of_the_conduction_band_bottom_percent": {"Te 5s": 31, "O 2p": 29, "Hf 5d": 25, "Ca 3d": 2, "the rest": 13}, "shares_of_the_highest_filled_state_percent": {"O 2p": 100}, "shares_of_the_lowest_empty_state_percent": {"Te 5s": 32, "O 2p": 29, "Hf 5d": 19, "Ca 3d": 4, "the rest": 16}}, "ground_state": {"method": "r²SCAN", "program": "our DFT code", "energy_above_hull_meV_per_atom": 59, "magnetic_order": "none"}, "run_times": {"this_property": ["Our DFT code, r²SCAN single point with density of states, 2 runs (12 atoms, 100 k-points, 1,296-point k-mesh for the density of states): 15 s each on 16 vCPUs (AMD EPYC).", "Of these, the runs added for the analysis of the shells (methods run: r²SCAN) used 4.0 vCPU-minutes.", "Of these, the runs added for the analysis of the band edges (methods run: r²SCAN) used 4.0 vCPU-minutes.", "A calculation may also rest on runs that weren't added for it."]}}